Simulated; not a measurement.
{"material": "amorphous SiO₂/largely crystalline HfO₂ with an oxide layer of 50% Ce and 50% Yb, at 3.6×10¹⁴ cations/cm²", "family": "thinner and thicker dipole layers between amorphous silica and largely crystalline hafnia", "design": {"dopant": "Ce", "codopant": "Yb", "share": 50, "cations": 4}, "added_cations_1e14_per_cm2": {"Ce": 1.81, "Yb": 1.81}, "method": "Learned potentials made this structure. NEP89 quenched the two films, and PET-MAD relaxed them, and then, with every mass set to 25 u, melted the middle of the stack at 5000 K, held it at 3200 K for 4.5 ps, cooled it to 1400 K in 9 ps and then to 100 K, and relaxed it. r²SCAN in VASP at 420 eV (PAW, Γ point, dipole correction) then relaxed it for up to 12 steps, towards 0.12 eV/Å. Atoms tagged 0 stayed where the potentials put them, and those tagged 2 moved as one body. A threshold shift is the vacuum step of a blank, which is the same stack with a layer of HfO₂, less this stack's. The learned potential is poor for open 4f shells, so it melted Lu in place of Yb, and only the DFT relaxation tells the two apart. There Yb is trivalent, with its 4f electrons held in the core, so their levels are left out of the gap. Our DFT code has no PAW file of Eu, Gd or Yb with 4f in the core, so VASP calculated these cells. The undoped ones are our DFT code's. The blank's layer has as many cations as this one. What HSE06 adds to the blank is taken from a blank with eight. No cell was tested for whether bonds still join the silica to the hafnia.", "check_against_measurements": "At this dose the method failed its check. With La, Al and Y, mean shifts from the blank were 0.165 V off, where predicting no shift gives 0.166, though the three came out in the measured order. From the stack with no layer, which wasn't the check's zero, they were 0.05 V off. The measured values were interpolated or scaled from other doses, and the other elements and quantities are unchecked at this one. No measured shift was compared for Ce. No measured shift was compared for Yb.", "limits": "There is no silicon channel, gate metal or fixed charge, and the layer was put at the interface by hand. The potentials have no explicit long-range electrostatics. PET-MAD's energies favour large dipoles more than r²SCAN's do, so it probably exaggerates differences between layers. The slab's free faces can set its gap. The melt's height is fixed by an assumed volume for each oxide, which the added thickness mostly repeats.", "note": "This is one small glass. Its step scatters from glass to glass by 0.6 to 1.2 V, depending on the layer, so only the mean of many is a prediction. A state's shares are of its weight inside VASP's PAW spheres, and another division would give other shares.", "zero_of_the_shifts": "The blank only adds HfO₂ to HfO₂, which should shift nothing, yet its vacuum step lies 0.21 ± 0.05 V from that of the stack with no layer, for an unknown cause. So the zero of these shifts is unsure by about that much, and those from the blank were mostly more negative than the measured ones.", "threshold_shift_of_all_cells_V": {"mean": -0.228, "standard_error": 0.074, "cells": 122, "mean_from_the_stack_with_no_layer": -0.015}, "r2SCAN": {"vacuum_step_hafnia_less_silica_eV": -0.596, "slab_gap_eV": 0.995, "highest_filled_state_shares": {"Si": 0.0, "O": 0.94, "Hf": 0.06, "Yb": 0.0, "Ce": 0.0}, "lowest_empty_state_shares": {"Si": 0.0, "O": 0.01, "Hf": 0.0, "Yb": 0.0, "Ce": 0.99}, "threshold_shift_V": -1.097, "largest_force_left_eV_per_angstrom": 0.127, "dopants": {"Ce": {"effective_coordination_number": 4.16, "oxygen_bond_angstrom": 2.194, "share_of_its_oxygens_on_Si": 0.1, "share_of_its_oxygens_on_Hf": 0.8}, "Yb": {"effective_coordination_number": 5.0, "oxygen_bond_angstrom": 2.176, "share_of_its_oxygens_on_Si": 0.36, "share_of_its_oxygens_on_Hf": 0.64}}, "Si_O_Si_bridges": 42, "oxygens_on_one_Si": 12, "O_O_bonds": 0}, "structure_from_the_learned_potentials": {"cell_angstrom": [10.5, 10.5, 28.0], "elements": "Si Si O O O Si O Si Si O O Si O O Si O O O O O O Si O O Si Si Si Si O O O Si O O O O Si O Si O O O O O Si O O O Si O O Si O Si O O Si O O O Si O Si O O O O O Si O Si O Hf O Hf O O O O O O O O O Hf Hf Hf Hf O O O O O O O Hf Hf Hf O O O O O Hf Hf O O O O Hf O Hf O O O Hf O Hf Hf O Hf O O Hf O O O O Hf Hf Hf O Hf O O O O O Hf O Hf O O O O O Yb O O Ce O Yb Ce O O", "tags": "11010011101110000100101101000010011000100000001101111100010111110011101111111111112121212122211211222122222122221212212212121221212111212111122211111111111", "positions_angstrom": [[6.635, 5.672, 12.597], [5.736, 7.523, 9.536], [6.332, 1.3, 5.221], [5.51, 6.75, 12.973], [5.314, 8.679, 8.429], [4.929, 1.329, 6.075], [4.624, 1.839, 11.958], [7.088, 3.591, 10.277], [5.221, 0.846, 13.069], [9.841, 3.925, 6.948], [5.752, 2.736, 9.809], [8.03, 1.267, 12.165], [1.073, 3.564, 11.428], [1.359, 10.039, 5.468], [8.41, 9.022, 7.415], [3.289, 8.158, 5.648], [5.456, 6.79, 6.444], [6.636, 4.914, 11.114], [3.045, 9.826, 7.661], [9.927, 9.384, 6.986], [4.493, 6.628, 10.033], [8.284, 3.799, 7.41], [3.041, 2.527, 9.95], [2.508, 8.897, 13.107], [10.483, 0.13, 6.113], [9.501, 7.093, 12.222], [7.74, 1.018, 5.996], [6.879, 6.454, 7.139], [4.402, 2.863, 6.155], [0.426, 1.409, 6.983], [1.166, 0.952, 10.932], [3.821, 6.833, 6.427], [3.861, 0.31, 5.385], [6.547, 4.484, 13.701], [6.859, 2.494, 16.318], [8.003, 7.577, 6.81], [0.567, 2.962, 7.374], [3.082, 6.84, 7.906], [1.425, 2.424, 10.3], [7.867, 2.301, 6.982], [8.279, 9.181, 9.007], [9.19, 0.723, 5.242], [6.716, 6.516, 8.758], [3.444, 5.372, 5.801], [4.472, 10.071, 8.434], [1.948, 3.514, 6.8], [7.71, 0.026, 11.187], [4.402, 0.273, 9.898], [2.856, 9.693, 6.03], [3.382, 8.618, 16.345], [9.462, 1.084, 12.868], [3.424, 5.809, 9.115], [10.212, 7.912, 13.429], [3.952, 4.886, 16.685], [8.104, 3.951, 9.002], [0.556, 2.949, 8.992], [3.469, 4.04, 6.75], [3.666, 10.059, 18.657], [7.447, 10.14, 6.777], [8.422, 5.815, 15.793], [1.99, 4.986, 14.447], [4.629, 1.262, 14.542], [1.354, 5.156, 11.48], [2.108, 5.466, 12.896], [3.98, 4.497, 8.255], [5.157, 0.792, 7.608], [2.215, 5.516, 10.143], [6.857, 1.196, 13.384], [4.467, 1.861, 10.334], [7.414, 4.981, 6.714], [7.931, 9.069, 10.552], [7.905, 2.625, 11.317], [9.952, 4.413, 16.586], [3.799, 3.226, 16.694], [9.242, 9.659, 17.614], [10.406, 2.286, 16.674], [5.738, 2.658, 19.091], [8.223, 8.182, 16.7], [0.342, 8.959, 16.439], [10.498, 6.046, 11.483], [3.072, 5.579, 17.847], [0.374, 0.028, 18.46], [2.372, 9.542, 22.77], [6.029, 7.961, 18.724], [2.37, 2.858, 21.245], [2.878, 1.872, 15.383], [5.869, 8.107, 21.25], [1.949, 9.404, 17.614], [4.12, 6.703, 20.764], [5.546, 5.252, 16.637], [9.371, 9.538, 22.775], [7.619, 9.225, 20.958], [2.369, 1.482, 22.717], [5.898, 9.197, 15.534], [8.155, 4.253, 17.664], [4.122, 0.192, 22.342], [7.08, 4.367, 15.564], [9.946, 1.673, 14.806], [2.37, 6.732, 22.72], [0.62, 9.225, 20.954], [0.623, 6.704, 20.763], [9.226, 8.351, 11.204], [0.62, 3.975, 20.952], [5.87, 2.858, 21.245], [7.621, 0.191, 22.343], [2.368, 4.29, 22.771], [7.618, 6.705, 20.764], [0.753, 4.133, 18.113], [4.119, 1.454, 20.761], [7.62, 5.442, 22.343], [0.622, 1.453, 20.759], [9.37, 2.858, 21.244], [10.271, 6.343, 17.578], [5.871, 4.286, 22.774], [5.245, 0.615, 17.132], [4.12, 5.442, 22.346], [7.621, 1.454, 20.76], [6.723, 0.571, 15.693], [0.621, 5.441, 22.342], [9.37, 6.728, 22.718], [0.704, 2.034, 18.542], [4.12, 3.976, 20.957], [1.992, 7.932, 18.95], [9.37, 8.108, 21.249], [2.361, 1.057, 17.121], [4.123, 9.228, 20.953], [9.37, 1.478, 22.713], [9.129, 8.289, 19.099], [2.371, 8.108, 21.248], [4.057, 1.56, 18.557], [0.621, 0.192, 22.341], [3.346, 5.443, 15.228], [5.004, 9.096, 17.398], [9.36, 2.514, 19.193], [5.87, 9.536, 22.779], [7.693, 0.445, 17.746], [9.371, 4.288, 22.772], [2.496, 2.636, 19.199], [7.547, 2.373, 18.348], [8.734, 0.259, 15.462], [1.338, 5.995, 18.751], [5.871, 1.476, 22.712], [7.621, 3.976, 20.955], [5.867, 6.727, 22.72], [6.569, 8.211, 10.733], [1.32, 0.829, 14.42], [4.475, 8.249, 13.982], [9.025, 3.442, 14.913], [8.139, 6.38, 12.682], [0.989, 9.958, 12.571], [1.859, 3.375, 14.579], [9.882, 7.358, 15.454], [7.795, 6.749, 18.234], [5.103, 9.809, 12.802], [0.658, 5.554, 15.196]]}, "structure_after_r2SCAN": {"cell_angstrom": [10.5, 10.5, 28.0], "elements": "Si Si O O O Si O Si Si O O Si O O Si O O O O O O Si O O Si Si Si Si O O O Si O O O O Si O Si O O O O O Si O O O Si O O Si O Si O O Si O O O Si O Si O O O O O Si O Si O Hf O Hf O O O O O O O O O Hf Hf Hf Hf O O O O O O O Hf Hf Hf O O O O O Hf Hf O O O O Hf O Hf O O O Hf O Hf Hf O Hf O O Hf O O O O Hf Hf Hf O Hf O O O O O Hf O Hf O O O O O Yb O O Ce O Yb Ce O O", "tags": "11010011101110000100101101000010011000100000001101111100010111110011101111111111112121212122211211222122222122221212212212121221212111212111122211111111111", "positions_angstrom": [[6.763, 5.585, 12.611], [5.738, 7.523, 9.542], [6.332, 1.3, 5.221], [5.635, 6.644, 12.993], [5.314, 8.679, 8.429], [4.929, 1.329, 6.075], [4.742, 1.765, 11.982], [7.123, 3.558, 10.28], [5.356, 0.765, 13.09], [9.841, 3.925, 6.948], [5.782, 2.712, 9.815], [8.131, 1.239, 12.142], [1.074, 3.544, 11.416], [1.359, 10.039, 5.468], [8.41, 9.022, 7.415], [3.289, 8.158, 5.648], [5.456, 6.79, 6.444], [6.698, 4.884, 11.114], [3.045, 9.826, 7.661], [9.927, 9.384, 6.986], [4.49, 6.628, 10.032], [8.284, 3.799, 7.41], [3.08, 2.532, 10.008], [2.669, 8.774, 12.994], [10.483, 0.13, 6.113], [9.573, 7.067, 12.166], [7.74, 1.018, 5.996], [6.879, 6.454, 7.139], [4.402, 2.863, 6.155], [0.426, 1.409, 6.983], [1.211, 0.913, 10.851], [3.821, 6.833, 6.427], [3.861, 0.31, 5.385], [6.765, 4.37, 13.687], [7.12, 2.318, 16.271], [8.003, 7.577, 6.81], [0.567, 2.962, 7.374], [3.082, 6.84, 7.906], [1.449, 2.417, 10.287], [7.867, 2.301, 6.982], [8.279, 9.181, 9.007], [9.19, 0.723, 5.242], [6.716, 6.516, 8.758], [3.444, 5.372, 5.801], [4.472, 10.071, 8.434], [1.948, 3.514, 6.8], [7.755, 0.013, 11.172], [4.395, 0.264, 9.899], [2.856, 9.693, 6.03], [3.701, 8.462, 16.191], [9.593, 1.059, 12.781], [3.437, 5.805, 9.103], [10.371, 7.856, 13.336], [4.195, 4.809, 16.5], [8.104, 3.951, 9.002], [0.556, 2.949, 8.992], [3.469, 4.04, 6.75], [3.99, 9.82, 18.534], [7.447, 10.14, 6.777], [8.675, 5.651, 15.748], [2.24, 4.908, 14.276], [4.741, 1.131, 14.553], [1.388, 5.132, 11.418], [2.227, 5.503, 12.763], [3.98, 4.497, 8.255], [5.157, 0.792, 7.608], [2.203, 5.474, 10.063], [7.004, 1.115, 13.401], [4.507, 1.844, 10.368], [7.414, 4.981, 6.714], [7.937, 9.052, 10.551], [7.962, 2.595, 11.305], [10.254, 4.272, 16.511], [3.983, 3.172, 16.469], [9.601, 9.467, 17.526], [11.106, 2.258, 16.372], [6.052, 2.47, 18.975], [8.512, 8.043, 16.607], [0.66, 8.744, 16.33], [10.542, 6.029, 11.394], [3.323, 5.484, 17.677], [0.714, -0.094, 18.261], [2.72, 9.35, 22.618], [6.366, 7.791, 18.613], [2.718, 2.666, 21.092], [3.018, 1.823, 15.29], [6.217, 7.914, 21.098], [2.275, 9.254, 17.458], [4.468, 6.511, 20.612], [5.8, 5.13, 16.508], [9.72, 9.346, 22.622], [7.968, 9.033, 20.805], [2.717, 1.29, 22.564], [6.203, 9.078, 15.441], [8.452, 4.075, 17.585], [4.47, 0.0, 22.189], [7.345, 4.186, 15.522], [10.219, 1.572, 14.663], [2.718, 6.54, 22.567], [0.968, 9.033, 20.802], [0.971, 6.512, 20.611], [9.231, 8.323, 11.183], [0.968, 3.783, 20.799], [6.218, 2.666, 21.092], [7.969, -0.001, 22.19], [2.716, 4.098, 22.618], [7.967, 6.513, 20.611], [1.014, 4.007, 18.074], [4.467, 1.262, 20.608], [7.969, 5.25, 22.191], [0.971, 1.261, 20.606], [9.719, 2.665, 21.092], [10.553, 6.187, 17.438], [6.22, 4.094, 22.621], [5.682, 0.385, 17.153], [4.468, 5.25, 22.193], [7.97, 1.261, 20.607], [7.082, 0.399, 15.669], [0.969, 5.249, 22.19], [9.719, 6.536, 22.565], [1.08, 1.903, 18.365], [4.469, 3.784, 20.804], [2.286, 7.792, 18.8], [9.719, 7.915, 21.096], [2.767, 0.847, 17.017], [4.472, 9.036, 20.801], [9.718, 1.285, 22.56], [9.506, 8.091, 18.977], [2.72, 7.916, 21.095], [4.399, 1.314, 18.473], [0.969, 0.0, 22.188], [3.575, 5.426, 15.064], [5.32, 8.903, 17.293], [9.723, 2.312, 19.008], [6.218, 9.344, 22.626], [8.107, 0.295, 17.638], [9.719, 4.096, 22.619], [2.853, 2.451, 19.05], [7.868, 2.189, 18.276], [9.102, 0.151, 15.385], [1.62, 5.87, 18.62], [6.22, 1.284, 22.559], [7.969, 3.784, 20.802], [6.216, 6.535, 22.567], [6.576, 8.201, 10.737], [1.538, 0.711, 14.205], [4.636, 8.164, 13.981], [9.248, 3.276, 14.918], [8.252, 6.328, 12.683], [1.182, 9.864, 12.446], [2.212, 3.3, 14.246], [10.117, 7.189, 15.341], [8.114, 6.557, 18.128], [5.234, 9.733, 12.787], [0.892, 5.377, 15.081]]}, "run_times": ["melt and quench of 2 cells with the learned potential PET-MAD, 64 runs (155 atoms): 1,972 to 4,486 s each on 4 vCPUs (AMD EPYC, Intel Xeon).", "r²SCAN relaxation in VASP, 128 runs (155 atoms): 1,279 to 12,850 s each on 16 vCPUs (AMD EPYC, Intel Xeon).", "HSE06 single point in VASP, 4 runs (155 atoms): 1,274 to 2,523 s each on 16 vCPUs (AMD EPYC, Intel Xeon)."]}